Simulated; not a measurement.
{"formula": "Ba5Nb2O10", "space_group": "Cmc2_1", "property": "spontaneous polarisation and its reversal", "method": {"name": "r²SCAN, by the Berry phase along a path from a relaxed non-polar structure, at 0 K", "program": "The DFT code, with our own scripts for that structure, the path, the branch and the barrier", "known_error": "In our tests on 22 ferroelectric phases, the polarisation at 0 K was typically 28% from the one measured at finite temperature and usually too high, by half or more in all five with barriers under 5 meV per atom. At worst it was 6.6 times the measured one in SrBi₂Ta₂O₉ and 3.5 times in Sn₂P₂S₆, or 1.9 and 2.3 times other published values, which we took up only after seeing those misses. No measurement tests the barrier or the field."}, "notes": ["The polarisation is the change from the reference, a non-polar structure halfway to the reversed crystal, on the one branch that the Berry phase follows over 7 points of a path from there to the crystal, which are interpolated and not relaxed. It is the charge that this route carries, and one that moves other atoms, or turns whole molecules, can give another size or the opposite sign.", "The reference was relaxed with its symmetry held, and is given with its own axes, origin and order of sites.", "The reference is the top of the path. Another route could be easier.", "The ideal field comes from the path's steepest slope of the energy against the polarisation, with the whole crystal turning over at once. Real crystals switch at far lower fields, by moving the walls between domains, if they don't break down first.", "Of two far references that were found, DFT was given only the one that a learned potential, PET-OMat, chose after relaxing each itself. No value here is the potential's.", "References were sought only in the crystal's primitive cell. An antipolar order that needs a larger cell wasn't tried, and could lie far lower, even below the crystal.", "The remaining notes are on the crystal's structure and ground state.", "In a wide-gap oxide of Ti, V, Nb, Ta, Mo or W, the gap in r²SCAN is typically 0 to 15% below the measured edge of absorption, by our tests."], "caution": "Some of these results are doubtful; see the notes after them.", "values": {"spontaneous_polarisation_μC_per_cm2": 2.1, "switching_barrier_upper_bound_meV_per_atom": 13.4, "polar_well_depth_upper_bound_meV_per_atom": 13.4, "ideal_switching_field_upper_bound_MV_per_cm": 94.1, "its_components_along_the_axes_μC_per_cm2": {"c": -2.1}, "quanta_between_branches_μC_per_cm2": {"c": 50.0}, "shifts_along_the_polarisation_Å": {"Ba1": 0.0, "Ba2": 0.04, "Ba3": -0.03, "Ba4": 0.04, "Ba5": 0.07, "Nb1": 0.0, "Nb2": 0.01, "O1": 0.0, "O2": -0.2, "O3": 0.18, "O4": 0.29, "O5": 0.1, "O6": -0.13, "O7": -0.11}, "reference_band_gap_eV": 2.62, "reference_energy_above_the_crystal_meV_per_atom": 13.4, "reference_structure": {"space_group": "P6_3/mmc", "cell": {"a": 6.059, "c": 18.145}, "sites": [["Ba", "2c", "1/3", "2/3", 0.25], ["Ba", "4e", 0, 0, 0.1359], ["Ba", "4f", "1/3", "2/3", 0.0198], ["Nb", "4f", "1/3", "2/3", 0.6697], ["O", "2a", 0, 0, 0], ["O", "6h", 0.8124, 0.6248, 0.25], ["O", "12k", 0.4903, 0.9806, 0.6173]]}}, "structure": {"cell": {"a": 6.045, "b": 10.602, "c": 18.196}, "sites": [["Ba", "4a", 0, -0.0048, 0], ["Ba", "4a", 0, 0.0039, 0.2698], ["Ba", "4a", 0, 0.3111, 0.6572], ["Ba", "4a", 0, 0.3244, 0.8837], ["Ba", "4a", 0, 0.3476, 0.1123], ["Nb", "4a", 0, 0.3408, 0.4664], ["Nb", "4a", 0, 0.3357, 0.3053], ["O", "4a", 0, 0.071, 0.6358], ["O", "4a", 0, 0.1931, 0.397], ["O", "4a", 0, 0.477, 0.2432], ["O", "4a", 0, 0.5127, 0.503], ["O", "8b", 0.2218, 0.4071, 0.3807], ["O", "8b", 0.2289, 0.2373, 0.2602], ["O", "8b", 0.2398, 0.2848, 0.5247]], "relaxed_in": "r²SCAN", "starting_structure": "a calculated one from the Materials Project"}, "ground_state": {"method": "r²SCAN", "program": "dft", "energy_above_hull_meV_per_atom": 17, "magnetic_order": "none"}, "notes_on_the_results": {"notes": ["The shifts of the crystal's sites run from the reference to the crystal, and are measured from the mean of the O atoms. The largest shift in any direction is 0.75 Å, of O.", "The path has a gap at every point that was calculated.", "The search went on to far references, which take a large shear, or a shift of over 1.2 Å for some atom or 0.56 Å as a root mean square. Their paths' values are printed only for comparison, since a real crystal may well not switch by so long a route.", "A far one, in space group P-1, lies 135 meV per atom above the crystal. Its unrelaxed path's barrier is 758 meV per atom, and it carries 2.1 μC/cm²."]}, "run_times": {"this_property": ["r²SCAN relaxation, 4 runs (34 atoms): from 14 s (16 k-points, 2 steps) to 64 s (24 k-points, 15 steps) on 16 vCPUs (AMD EPYC), summing to 2.0 min.", "r²SCAN single point with band energies, 4 runs (34 atoms): from 12 s (24 k-points, bands at 12 k-points) to 31 s (16 k-points, bands at 67 k-points) on 16 vCPUs (AMD EPYC), summing to 87 s.", "r²SCAN single point with Berry-phase polarisation, 7 runs (34 atoms, 32 k-points): 44 to 47 s each on 4 vCPUs (AMD EPYC), summing to 5.3 min.", "r²SCAN single point with Berry-phase polarisation, 11 runs (34 atoms, 32 k-points): 20 to 27 s each on 16 vCPUs (AMD EPYC), summing to 4.5 min.", "The learned potential PET-OMat, screening of polarisation-switching paths (34 atoms, 2 paths): 30 s on 4 vCPUs (AMD EPYC).", "r²SCAN single point (34 atoms, 72 k-points): 47 s on 16 vCPUs (Intel Xeon).", "Together these used 2.7 vCPU-hours."]}}